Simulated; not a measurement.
{"formula": "MnWO4", "space_group": "P2/c", "property": "the paramagnet's gap, local moments and mass enhancement, from its d electrons' repulsion", "method": {"name": "DFT+DMFT, starting from the crystal as relaxed in r²SCAN+U (U = 1.7 eV on Mn and 3 eV on W)", "program": "w2dynamics 1.1.5; Quantum ESPRESSO 7.5; TRIQS 4.0.2", "settings": {"double_counting": "following", "kelvin": 600, "anion_u": true}, "run_in": "r²SCAN+DMFT at 600 K", "by_quantity": ["band gap: r²SCAN+DMFT at 600 K, paramagnetic"], "in_general": "Dynamical mean-field theory solves open d shells' density–density repulsion by quantum Monte Carlo, without magnetic order, spin–orbit coupling or correlations between atoms. It starts from DFT, with a fixed U lowering anions' p levels. U is from linear response (±0.5 eV), and J 70% of the atom's. Gaps are mostly within 1 eV of measurement (Fe₂O₃'s is nearly doubled), γ within about threefold. Some Mott insulators stay metallic. Its bands are r²SCAN's, or PBEsol's if that loop fails, lets a d count run away or loses a high spin. In our tests its gaps on r²SCAN's and PBEsol's bands differed by up to about 0.8 eV, either way. On r²SCAN's its γ was lower in 9 of 10 metals, typically by 15%, and so further below measurement in 8. On r²SCAN's bands over a third of the high-spin oxides of Mn, Fe and Co didn't settle, and so got no values. On PBEsol's, the fluoride MnF₂'s gap is 2 to 4 eV too narrow. Quantum ESPRESSO gives the bands and U. TRIQS gives the orbitals and lattice sums, and w2dynamics the Monte Carlo, which TRIQS repeats. Our own scripts run the loop, fit the self-energy, and derive gaps, masses and γ.", "caveats": ["A broad band may give none, though it holds many states. The gap is found from a self-energy that is continued from imaginary frequencies, so gaps that differ by under about 0.4 eV may differ only by noise.", "Hund's coupling, the double counting and the use of a U on anions were chosen here to suit measured gaps, masses and heat capacities, perhaps including this crystal's."]}, "structure": {"cell": {"a": 4.824, "b": 5.771, "c": 5, "beta": 91.1}, "sites": [["Mn", "2e", 0, 0.1816, 0.25], ["W", "2f", 0.5, 0.6799, 0.25], ["O", "4g", 0.2483, 0.1263, 0.6048], ["O", "4g", 0.2898, 0.3969, 0.0578]], "relaxed_in": "r²SCAN+U (U = 1.7 eV on Mn and 3 eV on W)", "starting_structure": "a measured one from the Crystallography Open Database"}, "values": {"paramagnet's_state_by_DMFT_(insulator_semimetal_bad_metal_damped_metal_or_Fermi_liquid)": "insulator", "paramagnet's_gap_by_DMFT_in_eV": 2.4, "magnetic_ions'_share_of_the_states_at_the_poorer_edge_of_the_gap_by_DMFT_taken_as_0_if_there_is_no_gap_or_a_wide_band_sets_it_in_%": 2, "mass_enhancement_by_DMFT": null, "electronic_heat_capacity_coefficient_γ_by_DMFT_per_formula_unit_in_mJ/(mol_K²)": null, "paramagnet's_largest_lasting_local_moment_along_one_axis_by_DMFT_in_μB": 4.8, "largest_instantaneous_local_moment_along_one_axis_by_DMFT_in_μB": 4.81}, "notes_on_the_results": {"notes": ["DFT+DMFT of the paramagnet at 600 K, by w2dynamics and TRIQS on Quantum ESPRESSO's r²SCAN bands without spin (with a GGA's pseudopotentials). The p levels are lowered by a fixed U, from linear response in other compounds: 8 eV on O. The d shells have U from linear response in PBEsol and J at 70% of the free atom's: 6.7 and 0.76 eV for Mn. The 5d shells of W were left as bands.", "The paramagnet is an insulator, with a gap of 2.4 eV, where the bands have none. In their nearest 0.5 eV, the main bodies of states are 68% Mn d on the filled side and 2% Mn d on the empty one.", "Mn's d shell holds 5.07 electrons with its share of the bonds (5.27 in the bands), and that number fluctuates by ±0.42. Electrons in each orbital (x lies along a, and z at right angles to a and b): t₂g 1.01; t₂g 1.01; t₂g (dx²−y²) 1.01; eg 1.02; eg 1.02.", "Mn's moment is 4.81 μB at any instant, as a root mean square along one axis, and 4.79 μB of that lasts rather than being screened. Its d states peak at about −3.4, −1.5, +2.5 and +5.2 eV from the middle of the gap. Peaks that lie over 1 eV away are rough, and may merge. A broad band may give none, though it holds many states. The gap is found from a self-energy that is continued from imaginary frequencies, so gaps that differ by under about 0.4 eV may differ only by noise."]}, "run_times": {"this_calculation": ["Quantum ESPRESSO, DFPT@PBEsol linear-response Hubbard U with its ground state (12 atoms, 1 perturbed atom, coarse k- and q-meshes): 15 min on 16 vCPUs (AMD EPYC)."]}}